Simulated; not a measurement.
{"formula": "Ba2SrZn", "space_group": "P4/mmm", "property": "plasma frequency and Fermi velocity", "method": {"name": "r²SCAN", "program": "The DFT code and BoltzTraP2 26.3.1", "known_error": "In our tests on 28 metals, its plasma frequencies missed the measured ones by 13% in the median and were mostly too high, most of all in the magnets Fe and FeSn, at 1.7 and 2.6 times the measured."}, "notes": ["BoltzTraP2 interpolated the bands from 115 irreducible k-points. The sums over the Fermi surface are at 300 K, without spin–orbit coupling. The plasma frequency is Drude's, unscreened. All electrons are taken to have one mean free path λ, which isn't calculated. Correlations that make electrons heavier are left out.", "These are the figures of the magnetic order that is given, and can change much with that order.", "The remaining notes are on the crystal's structure and ground state.", "r²SCAN can give a metal moments that are too large, or that the real one lacks, and can choose the wrong order."], "caution": "The crystal's structure or ground state is in some doubt; see the notes after the results.", "values": {"plasma_frequency_eV": 2.85, "rms_fermi_velocity_1e5_m_per_s": 4.13, "resistivity_times_mean_free_path_1e-16_ohm_m2": 26.7, "lowest_plasma_frequency_eV": 2.67, "highest_plasma_frequency_eV": 2.93, "resistivity_times_mean_free_path_along_best_axis_1e-16_ohm_m2": 24.7, "resistivity_times_mean_free_path_along_worst_axis_1e-16_ohm_m2": 31.7, "spin_polarisation_of_current_percent": -2}, "structure": {"cell": {"a": 4.18, "c": 10.844}, "sites": [["Ba", "2g", 0, 0, 0.3245], ["Sr", "1c", 0.5, 0.5, 0], ["Zn", "1d", 0.5, 0.5, 0.5]], "relaxed_in": "r²SCAN", "starting_structure": "a calculated one from the Alexandria database"}, "ground_state": {"method": "r²SCAN", "program": "dft", "energy_above_hull_meV_per_atom": 9, "magnetic_order": "ferromagnetic", "kind_of_order_is_decided_in_this_method": false}, "notes_on_the_results": {"notes": ["The plasma frequency is 2.93 eV in the ab plane and 2.67 along c, with a root mean square of 2.85.", "The resistivity times λ is 24.7 × 10⁻¹⁶ Ω m² in the ab plane and 31.7 along c, with a harmonic mean of 26.7.", "The mean plasma frequency is 1.99 eV for the majority spin and 2.03 eV for the minority spin, which add in squares. In these sums the two spins have 0.35 and 0.51 states per eV and atom, with root-mean-square velocities of 4.52 and 3.84 × 10⁵ m/s. With one relaxation time, the current's spin polarisation is 2%, in favour of the minority spin.", "The remaining notes are on the crystal's structure and ground state.", "The magnetic order is undecided, since no order with opposed spins was tried."]}, "run_times": {"this_property": ["r²SCAN single point with band energies, 3 runs (4 atoms, 1,152 k-points, spin-polarised): from 20 s (bands at 50 k-points) to 28 s (bands at 320 k-points) on 16 vCPUs (AMD EPYC), summing to 70 s.", "BoltzTraP2, band interpolation and Boltzmann transport, 2 runs (4 atoms, 10 bands): 3 s (50 irreducible k-points) and 4 s (115 irreducible k-points) on 4 vCPUs (AMD EPYC).", "Together these used 19 vCPU-minutes."]}}